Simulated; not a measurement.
{"formula": "Ca2P2S6", "space_group": "R-3", "property": "refractive index and optical absorption", "method": {"name": "r²SCAN+rVV10 by independent particles, moved to HSE06's gap, without excitons, local fields, phonons or spin–orbit coupling", "program": "dft", "known_error": "In our tests on 54 crystals with direct gaps over 1.2 eV, it missed the refractive index measured below the gap by 3% on average, while Abbe numbers were about a quarter too high, and absorption near the edge was often only half the measured."}, "notes": ["Local fields would lower the index and the absorption most for light polarised perpendicular to its layers. In our tests on four layered semiconductors, that index less the one within the layers was 0.2 to 0.6 too high, so a large birefringence may be half the real one, and a small one many times too small or of the wrong sign.", "The onsets share the error of HSE06's gap. In our tests on 150 semiconductors to which it gave 1 to 4 eV, HSE06 missed the measured gap by 0.3 eV on average, and was up to about 1 eV too narrow in ionic ones.", "Coordinates of k are in the reciprocal axes of the conventional cell.", "The remaining notes are on the crystal's structure and ground state.", "The gap in r²SCAN+rVV10 is typically 20 to 30% too narrow, by our tests."], "caution": "The crystal's structure or ground state is in some doubt; see the notes after the results.", "values": {"refractive_index_at_long_wavelengths": 2.21, "electronic_permittivity": 4.87, "refractive_index_at_589_nm": 2.29, "refractive_index_at_589_nm_by_polarisation": {"across c": 2.36, "along c": 2.14}, "birefringence_at_long_wavelengths": 0.194, "birefringence_at_589_nm": 0.218, "abbe_number": 20, "onset_of_direct_absorption_at_1_per_μm_eV": 4.0, "onset_above_band_gap_eV": 0.23, "onset_of_direct_absorption_at_10_per_μm_eV": 4.59, "direct_absorption_at_589_nm_per_μm": 0, "efficiency_of_an_ideal_solar_cell_0.5_μm_thick_by_direct_absorption_percent": 0.1}, "structure": {"cell": {"a": 6.496, "c": 19.384}, "sites": [["Ca", "6c", 0, 0, 0.1831], ["P", "6c", 0, 0, 0.443], ["S", "18f", 0.0431, 0.32, 0.5861]], "relaxed_in": "r²SCAN+rVV10", "starting_structure": "a calculated one from the Open Quantum Materials Database"}, "ground_state": {"method": "r²SCAN+rVV10", "program": "dft", "energy_above_hull_meV_per_atom": 74, "magnetic_order": "none"}, "notes_on_the_results": {"notes": ["Every transition is moved up by 0.73 eV, which makes the least direct gap 3.86 eV, as in HSE06. The band gap in HSE06 is 3.78 eV, and without phonons nothing is absorbed between the two.", "The transition across r²SCAN+rVV10's least direct gap, at a point near k = (0.69, −0.36, 0.17), is weak: its Kane energy 2|p|²/m is 0.05 eV, as a mean over polarisations (0.06 across c and 0.03 along c). The first transition at that point whose mean Kane energy is 1 eV or more lies 1.25 eV higher.", "Some polarisation reaches 1 per μm at 3.99 eV, and at 4.08 eV all of them do, a spread of 0.09 eV. By axis, it is first reached at 3.99 eV across c and 4.08 eV along c.", "Up to 11 eV, the mean ε₂, smoothed by 0.1 eV, has peaks of 9.3 at 5.8 eV, 7.7 at 6.9 eV and 7.2 at 9.1 eV.", "The remaining notes are on the crystal's structure and ground state.", "The crystal lies 74 meV per atom above another structure of this formula, one from the Materials Project in space group P2_1/c."]}, "run_times": {"this_property": ["HSE06 single point with band energies (10 atoms, 25 k-points, bands at 5 k-points): 14 s on 16 vCPUs (AMD EPYC).", "r²SCAN+rVV10 single point with independent-particle optics (10 atoms, 81 k-points, 87 bands, k·p interpolation between the k-points): 36 s on 4 vCPUs (AMD EPYC).", "r²SCAN+rVV10 single point with independent-particle optics (10 atoms, 81 k-points, 1 k-point for the optics, 30 empty bands): 20 s on 4 vCPUs (AMD EPYC).", "Together these used 7.5 vCPU-minutes."]}}